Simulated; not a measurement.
{"formula": "CsLiCN2", "space_group": "P2/c", "property": "point defect", "of": {"defect": "Si on N's site"}, "method": {"name": "HSE06 supercell at one k-point, with the atoms held where r²SCAN left them after a search in PBEsol, and corrected for its size", "program": "VASP 6.6.1, with our DFT code for the band gap and the permittivities, and pydefect 0.10.1 for the correction", "known_error": "Only two deep acceptors' levels were checked, which were 0.06 and 0.13 eV deeper than measured; it binds localised holes less deeply than our study in r²SCAN, by up to 2 eV in the widest gaps."}, "notes": ["Charges from +3 to −1 were calculated, in a supercell of 60 atoms whose images lie 10.2 Å apart. There, at one mean-value k-point, away from Γ, VASP relaxed 13 defect structures with PBEsol, and then, with r²SCAN, the best at each charge that the defect held. A relaxation stops, often at its first step in the second functional, once it is predicted to gain under 4 meV more in the first or 8 meV in the second, and that gain is counted. One that runs out of steps may have up to 50 meV left. The size correction (after Kumagai and Oba) uses a static permittivity of 9 to 49 by axis.", "VASP then ran HSE06 on six of the defect's structures and on the perfect cell, with the atoms held. Those are the states that were stable in r²SCAN or might become so, and the hybrid hasn't tested any other charge. The valence-band top is the perfect cell's highest level, moved by r²SCAN's step from its k-point to the true top, and the gap of 4.0 eV is HSE06's by our DFT code.", "The remaining notes are on the crystal's structure and ground state.", "The gap in r²SCAN is typically 20 to 30% too narrow, by our tests."], "caution": "Some of these results are doubtful; see the notes after them.", "values": {"host_band_gap_eV": 4.01, "stable_charges": [3, 2, 1, 0, -1], "further_charges_may_be_stable": true, "transition_levels": [{"charges": "+3/+2", "above_valence_band_eV": 1.32, "below_conduction_band_eV": 2.69}, {"charges": "+2/+1", "above_valence_band_eV": 1.34, "below_conduction_band_eV": 2.68}, {"charges": "+1/0", "above_valence_band_eV": 2.17, "below_conduction_band_eV": 1.85}, {"charges": "0/-1", "above_valence_band_eV": 2.3, "below_conduction_band_eV": 1.72}]}, "structure": {"cell": {"a": 6.224, "b": 4.709, "c": 5.969, "beta": 112.86}, "sites": [["Cs", "2e", 0, 0.2414, 0.25], ["Li", "2f", 0.5, 0.9938, 0.25], ["C", "2b", 0.5, 0.5, 0], ["N", "4g", 0.377, 0.2849, 0.9515]], "relaxed_in": "r²SCAN", "starting_structure": "a calculated one from the Alexandria database"}, "ground_state": {"method": "r²SCAN", "program": "our DFT code", "energy_above_hull_meV_per_atom": 51, "magnetic_order": "none"}, "notes_on_the_results": {"notes": ["As the Fermi level rises through the gap, the defect's charge goes from +3 to +2, then +1, then 0, then −1. (+3/+2) lies 1.32 eV above the valence-band top and 2.69 eV below the conduction-band bottom. (+2/+1) lies 1.34 eV above the valence-band top and 2.68 eV below the conduction-band bottom. (+1/0) lies 2.17 eV above the valence-band top and 1.85 eV below the conduction-band bottom. (0/−1) lies 2.30 eV above the valence-band top and 1.72 eV below the conduction-band bottom.", "Counting from the valence-band top, the study from r²SCAN's energies, in the same gap, has (+3/+2) at 1.17 eV; (+2/+1) at 1.22 eV; (+1/0) unsettled at 1.73 eV; (0/−1) at 2.57 eV. That study's energy at a charge of 0 isn't plain r²SCAN's, whose self-interaction tends to spread a carrier. The trapped hole's energy is taken from its orbital, as calculated in the same structure without that carrier.", "At a charge of −1, it has 1 C at 1.74 Å and 2 Li at 2.50 to 2.57 Å, where N had 1 C at 1.23 Å and 2 Li at 2.11 to 2.14 Å, and lies 0.3 Å off the site. At a charge of 0, with one unpaired electron and 69% of the atoms' spin on one Si and one N, it has 1 C at 1.77 Å and 2 Li at 2.52 to 2.58 Å, where N had 1 C at 1.23 Å and 2 Li at 2.11 to 2.14 Å, and lies 0.3 Å off the site. At a charge of +1, it has 1 C at 1.83 Å, 1 N at 1.92 Å and 2 Li at 2.42 to 2.45 Å, where N had 1 C at 1.23 Å and 2 Li at 2.11 to 2.14 Å, and lies 0.5 Å off the site, and one N atom has moved 0.8 Å towards the defect's site. At a charge of +2, with one unpaired electron and 63% of the atoms' spin on one Si and one N, it has 1 N at 1.81 Å and 1 C at 1.83 Å, where N had 1 C at 1.23 Å, and lies 0.4 Å off the site, and one N atom has moved 2.0 Å towards the defect's site. At a charge of +3, it has 2 N at 1.82 Å and 1 C at 1.90 Å, where N had 1 C at 1.23 Å, and lies 0.4 Å off the site, and one N atom has moved 1.3 Å towards the defect's site.", "At a charge of +3, HSE06 leaves a force of 0.9 eV/Å, net of any in the perfect cell, on an atom, so that state might gain up to some tenths of an eV by relaxing. With self-interaction taken out, the study in r²SCAN traps a hole 2.57 eV from the valence-band top, at a charge of 0. Methods can differ by half an eV or more on such a carrier, even on one structure.", "No charge more positive than +3 was calculated, though it may reach one, so a level may be missing. Only the nearest neighbours are listed, so longer bonds may be left out.", "The charges +2 and 0 are stable by 0.06 eV at most, which is within this method's error, so they may not all be stable. HSE06 often makes so wide a gap too narrow, by a few tenths of an eV or, in the widest, by over 2 eV, so levels may lie further from one edge or both than is given, and one just inside the true gap may be missed."]}, "run_times": {"this_property": ["Our DFT code, r²SCAN single point (10 atoms, 60 k-points): 9 s on 4 vCPUs (Intel Xeon).", "Our DFT code, HSE06 single point with band energies (10 atoms, 36 k-points, bands at 5 k-points): 46 s on 16 vCPUs (Intel Xeon).", "Our DFT code, r²SCAN single point with band energies (10 atoms, 126 k-points, bands at 4 k-points): 10 s on 4 vCPUs (Intel Xeon).", "Our DFT code, r²SCAN DFPT Γ-point phonons, permittivity and Born charges with their ground state (10 atoms, 60 k-points, further k-points of its own for the field's response): 19 s on 16 vCPUs (Intel Xeon).", "pydefect, finite-size charge corrections, 24 runs: 2 to 4 s each on 4 vCPUs (AMD EPYC), summing to 71 s.", "Its runs, timed or not, include those on the perfect crystal, and the semilocal search for the defect's structures."]}}